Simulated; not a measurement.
{"formula": "Bi2Cu2O2TeS", "space_group": "P4mm", "property": "electric field gradients and quadrupole couplings", "method": {"name": "r²SCAN", "program": "dft", "known_error": "In our tests on 74 crystals, 83 quadrupole couplings of various elements lay typically 10% from the measured ones, and within 25% four times in five, though small ones can be far off."}, "notes": ["The gradients are for atoms at rest. Vzz is the tensor's principal value of largest size. A coupling is the size of eQVzz/h, for the isotope's tabulated quadrupole moment Q (Stone, IAEA, INDC(NDS)-0833, 2021, and for Bi arXiv:2503.19488). A site's number counts its element's sites in the structure's order. The gradients are calculated with harder PAW data than usual, which can change the gradients at elements other than Bi by about a tenth.", "Spin–orbit coupling is left out, which can move the gradients at and beside Bi and Te. In our tests it moved some heavy elements' by next to nothing, and Bi's in Bi₂Se₃ by over half.", "The remaining notes are on the crystal's structure and ground state.", "r²SCAN binds monovalent Cu in oxides too weakly against divalent Cu and the metal, by about 0.1 eV for each Cu atom in our test against measurement. So it makes Cu₂O unstable against CuO and Cu, though the real one is stable.", "The ground state's two gaps alone don't show whether spin–orbit coupling has inverted the bands.", "r²SCAN puts Cu's and Ag's filled d levels too high, so such a compound's gap is typically 0.6 to 1.1 eV too narrow, and can close.", "With spin–orbit coupling a gap in r²SCAN is usually too narrow, unless the bands are inverted, so it needn't be nearer the real one than the gap without."], "structure": {"cell": {"a": 3.95, "c": 9.153}, "sites": [["Bi", "1a", 0, 0, 0], ["Bi", "1b", 0.5, 0.5, 0.2714], ["Cu", "2c", 0.5, 0, 0.6741], ["O", "2c", 0.5, 0, 0.1291], ["Te", "1a", 0, 0, 0.4708], ["S", "1b", 0.5, 0.5, 0.8112]], "relaxed_in": "r²SCAN", "starting_structure": "a calculated one from the Open Quantum Materials Database"}, "values": {"sites": {"Bi1": {"Vzz_1e21_V_per_m2": -13.5, "asymmetry": 0.0, "Vzz_axis": "along c", "isotope": "209Bi", "quadrupole_coupling_size_MHz": 138, "highest_NQR_line_MHz": 22.9}, "Bi2": {"Vzz_1e21_V_per_m2": -5.8, "asymmetry": 0.0, "Vzz_axis": "along c", "isotope": "209Bi", "quadrupole_coupling_size_MHz": 59.2, "highest_NQR_line_MHz": 9.86}, "Cu": {"Vzz_1e21_V_per_m2": 2.75, "asymmetry": 0.61, "isotope": "63Cu", "quadrupole_coupling_size_MHz": 14.6, "highest_NQR_line_MHz": 7.75}, "O": {"Vzz_1e21_V_per_m2": 1.55, "asymmetry": 0.31, "isotope": "17O", "quadrupole_coupling_size_MHz": 0.957, "highest_NQR_line_MHz": 0.282}, "Te": {"Vzz_1e21_V_per_m2": 14.3, "asymmetry": 0.0}, "S": {"Vzz_1e21_V_per_m2": -2.33, "asymmetry": 0.0, "isotope": "33S", "quadrupole_coupling_size_MHz": 3.91, "highest_NQR_line_MHz": 1.95}}}, "ground_state": {"method": "r²SCAN", "program": "dft", "energy_above_hull_meV_per_atom": 20, "magnetic_order": "none"}, "notes_on_the_results": {"notes": ["By Löwdin's projections, Bi1's p orbital along the axis of Vzz holds 0.65 electrons, and the two across it 0.57 each on average; Bi2's p orbital along the axis of Vzz holds 0.65 electrons, and the two across it 0.63 each on average. These counts move charge from anions to cations, so they compare only between sites with like neighbours, and to about 0.03 electron. In our tests an imbalance of under 0.2 electron followed the gradient poorly."]}, "run_times": {"this_property": ["r²SCAN single point with electric field gradients (8 atoms, 256 k-points, 800 eV cutoff): 21 s on 4 vCPUs (AMD EPYC).", "r²SCAN single point (8 atoms, 256 k-points): 12 s on 4 vCPUs (AMD EPYC).", "Together these used 2.2 vCPU-minutes."]}}